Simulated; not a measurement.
{"material": "amorphous Ta₇₁Zr₁₈Al₆Si₅ oxide", "nominal_atomic_percent": {"Al": 1.8, "O": 69.92, "Si": 1.5, "Ta": 21.35, "Zr": 5.41}, "how_its_cells_were_made": "The learned potential PET-MAD-S 1.6 cooled 6 melts of about 102 atoms (starting temperature 4200 to 4400 K) at 92 to 96 K/ps, with its pressure corrected to DFT's, to 45% of their starting temperature, and then to 300 K in a few ps. VASP, in r²SCAN+rVV10 without spin, then relaxed each glass's atoms and volume at 0 K. Springs kept the hot anions from pairing. So fast a quench leaves more disorder than a real glass has, and the composition may really crystallise or unmix.", "cell": "Number 2 of 6. One cell's values scatter about the glass's.", "atoms_in_the_cell": {"Al": 2, "O": 72, "Si": 2, "Ta": 22, "Zr": 5}, "structure": {"method": "A learned potential's quench, last relaxed in r²SCAN+rVV10 by our DFT code.", "cubic_cell_side_angstrom": 11.214, "positions_angstrom": {"Al": [[6.35, 8.99, 8.95], [1.32, 4.5, 1.45]], "O": [[8.07, 5.03, 0.27], [6.79, 9.37, 10.78], [9.82, 0.23, 3.42], [3.04, 6.1, 4.89], [0.51, 9.63, 4.42], [2.3, 10.36, 9.02], [4.0, 1.76, 2.84], [6.74, 7.24, 8.62], [10.01, 9.06, 8.12], [5.64, 3.82, 0.53], [2.13, 5.83, 0.4], [11.17, 7.64, 10.53], [9.17, 3.03, 2.32], [7.24, 2.6, 6.56], [2.93, 3.54, 1.07], [10.76, 0.18, 9.01], [0.87, 2.72, 1.83], [10.05, 6.68, 3.72], [7.16, 4.0, 9.1], [1.29, 7.87, 8.05], [4.03, 7.0, 7.67], [10.71, 0.21, 6.51], [1.94, 9.56, 0.93], [7.97, 6.84, 5.76], [11.11, 8.48, 2.05], [0.1, 4.89, 5.51], [1.49, 4.87, 3.14], [8.67, 4.26, 5.09], [3.26, 9.19, 3.78], [4.99, 5.48, 9.8], [2.12, 7.52, 2.36], [5.83, 0.47, 7.39], [5.99, 8.95, 7.03], [2.74, 2.97, 4.83], [5.48, 8.19, 2.31], [1.54, 0.26, 2.81], [3.47, 9.66, 6.76], [10.98, 4.99, 0.82], [8.54, 0.06, 10.87], [11.07, 2.97, 9.77], [7.37, 10.23, 2.04], [5.36, 7.32, 4.89], [2.73, 8.08, 10.33], [5.82, 5.28, 6.82], [7.55, 1.38, 4.08], [8.42, 10.69, 5.91], [5.29, 3.17, 4.75], [4.91, 10.76, 0.65], [4.88, 2.97, 8.08], [6.95, 1.65, 1.39], [0.09, 2.09, 4.21], [8.98, 9.01, 3.81], [6.45, 6.88, 0.11], [6.24, 1.19, 9.96], [4.3, 0.77, 5.2], [1.64, 2.11, 8.09], [10.69, 0.96, 0.74], [2.65, 0.88, 0.09], [10.18, 6.6, 6.98], [2.29, 4.57, 7.16], [6.21, 10.17, 4.61], [8.58, 1.34, 8.49], [1.88, 0.44, 5.84], [6.97, 4.08, 2.99], [2.86, 4.2, 9.73], [7.67, 10.03, 8.53], [8.82, 2.82, 10.95], [4.62, 9.29, 9.31], [8.61, 7.64, 1.69], [0.18, 5.37, 9.03], [4.34, 5.87, 1.82], [9.0, 6.27, 9.48]], "Si": [[9.74, 8.0, 2.8], [4.08, 2.15, 4.44]], "Ta": [[7.1, 5.81, 9.87], [5.12, 10.56, 6.16], [1.64, 9.39, 2.92], [9.81, 1.29, 10.3], [1.44, 7.62, 0.44], [0.36, 0.31, 4.84], [9.07, 10.8, 7.7], [10.69, 7.4, 8.6], [7.42, 3.49, 1.3], [7.95, 10.61, 3.99], [1.88, 4.68, 4.9], [2.49, 1.67, 1.71], [4.12, 4.89, 0.3], [10.45, 1.78, 2.46], [3.09, 8.5, 8.22], [6.92, 8.37, 1.21], [1.36, 3.88, 8.73], [9.63, 5.83, 5.34], [6.69, 0.16, 0.26], [7.19, 3.05, 4.73], [6.58, 2.25, 8.33], [6.26, 7.08, 6.45]], "Zr": [[3.35, 10.19, 10.79], [4.0, 7.25, 3.38], [4.22, 4.87, 7.96], [9.94, 4.62, 10.5], [1.24, 0.28, 7.78]]}}, "density": {"method": "The volume that VASP's r²SCAN+rVV10 gave after the learned potential's quench.", "known_error": "It was 4% from the measured density (root mean square) in 45 oxide glasses and dense films.", "g_per_cm3": 6.71}, "thermal_conductivity": {"method": "Calculated by the harmonic theory of Allen and Feldman, in r²SCAN+rVV10 without spin, by our plane-wave PAW DFT code. That relaxed the cell's atoms again at its volume, to 0.003 eV/Å, and found its force constants by perturbation theory, at 500 eV and Γ. They were interpolated to 4×4×4 wavevectors, with the long-ranged forces of the Born charges. A mode's diffusivity sums its couplings to the others by the heat flux, and we gave that sum's delta function a Gaussian's standard deviation of 1.1 meV, which is four spacings of the lower half of the modes. The modes have Bose–Einstein statistics, and the structure is frozen at every temperature. Anharmonicity, the long free paths of sound waves, any electrons' heat and a film's interfaces are left out.", "known_error": "It usually reads low, and it failed its check on films. For about 55 bulk oxide glasses at room temperature, it gave a median 0.8 of the measured value, and 0.65 to 1.1 for eight in ten. About a quarter of those were measured as diffusivities, which we multiplied by our own heat capacities. For 19 oxide and nitride films the median was 0.8 too, but that range was 0.5 to 1.6, and it predicted the changes between one laboratory's films no better than assuming none. In–Zn and In–Ga–Zn oxides read 0.45 to 0.75, and no oxide of Hf or Zr could be checked. Other temperatures are nearly unchecked, and the cold values can be much lower still, as Si₃N₄'s was at 100 K.", "at_300_k_w_per_m_k": 0.759, "along_x_y_and_z_at_300_k_w_per_m_k": [0.799, 0.716, 0.761], "by_temperature_w_per_m_k": {"100 K": 0.404, "150 K": 0.541, "200 K": 0.637, "250 K": 0.707, "300 K": 0.759, "400 K": 0.827, "500 K": 0.868, "600 K": 0.893}}, "dielectric_response": {"method": "Perturbation theory in r²SCAN+rVV10 by our DFT code, on a shifted 2×2×2 mesh, with the ions' part from the harmonic modes at Γ. One soft mode can dominate that part in a cell.", "known_error": "These weren't themselves checked against measurements. In 356 oxide cells both constants were a median 2% above those of a method in VASP, whose static constant erred by about 25% against measured oxides. That one was 1.6 to 1.8 times too high for five of nine films with much La or Zr, and only 0.4 to 0.6 of the four highest measured constants, those of Nb₂O₅, SrTa₂O₆, LaLuO₃ and a bismuth borate.", "electronic_dielectric_constant": 4.12, "static_dielectric_constant": 19.3, "mean_born_charges_e": {"Al": 3.4, "O": -2.46, "Si": 4.23, "Ta": 6.18, "Zr": 5.18}}, "run_times": ["r²SCAN+rVV10 relaxation, perturbation theory with a field and Allen–Feldman sums in our DFT code (103 atoms): 591 s on 16 vCPUs (AMD EPYC)."]}